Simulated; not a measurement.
{"formula": "Ba3CeAl2O8", "space_group": "P-3m1", "property": "spin–orbit splittings at the band edges", "method": {"name": "r²SCAN with spin–orbit coupling", "program": "dft", "known_error": "In our tests on 11 semiconductors with no atom heavier than tellurium, r²SCAN's split-off energies were typically 5% under the measured ones (in Carrier and Wei, arXiv:cond-mat/0403409), while its gaps are usually too narrow, and its spin splittings have had only one test against measurement (Sakano et al., arXiv:1205.3005)."}, "notes": ["The bands, and so the gap, were made self-consistent with spin–orbit coupling, with no atom moved.", "The crystal has an inversion, which with time reversal keeps every level twofold, so no band's spins are split.", "The remaining notes are on the crystal's structure and ground state.", "The gap in r²SCAN is typically 20 to 30% too narrow, by our tests."], "values": {"r²SCAN_gap_without_the_coupling_eV": 1.73, "r²SCAN_gap_with_the_coupling_eV": 1.65, "valence_top_at": "Γ", "conduction_bottom_at": "L", "valence_spin_splitting_meV": 0, "valence_spin_splitting_coefficient_α_eV_Å": 0, "conduction_spin_splitting_meV": 0, "conduction_spin_splitting_coefficient_α_eV_Å": 0}, "structure": {"cell": {"a": 5.897, "c": 7.512}, "sites": [["Ba", "1a", 0, 0, 0], ["Ba", "2d", "1/3", "2/3", 0.3224], ["Ce", "1b", 0, 0, 0.5], ["Al", "2d", "1/3", "2/3", 0.7802], ["O", "2d", "1/3", "2/3", 0.0073], ["O", "6i", 0.1735, 0.8265, 0.6824]], "relaxed_in": "r²SCAN", "starting_structure": "a calculated one from the Alexandria database"}, "ground_state": {"method": "r²SCAN", "program": "dft", "energy_above_hull_meV_per_atom": 55, "magnetic_order": "none"}, "notes_on_the_results": {"notes": ["Without the coupling, neither edge is a threefold level that lies clear of the other bands, so no split-off energy is given."]}, "run_times": {"this_property": ["r²SCAN+SOC single point with band energies (14 atoms, 48 k-points, with a search for the band edges over many further k-points): 12 s on 16 vCPUs (Intel Xeon)."]}}